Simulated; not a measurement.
{"formula": "C12H21NO", "space_group": "P2_1", "property": "effective masses", "method": {"name": "r²SCAN+rVV10 without spin–orbit coupling or phonons, as the bare bands' conductivity masses, averaged over each edge's carriers at 300 K", "program": "The DFT code and BoltzTraP2 26.3.1"}, "notes": ["A carrier's mass is the harmonic mean over directions.", "The distance to the next band is the least at one k-point, among the states within 0.1 eV of the edge.", "Values are capped at 50 mₑ. A heavier mass is only rough, and the interpolation's noise can make it far too light.", "Coordinates of k are in the reciprocal axes of the conventional cell.", "The remaining notes are on the crystal's structure and ground state.", "In a crystal of molecules, the gap in r²SCAN+rVV10 was typically 35 to 45% narrower than by G₀W₀ in our tests."], "caution": "Some of these results are doubtful; see the notes after them.", "structure": {"cell": {"a": 6.193, "b": 10.384, "c": 8.465, "beta": 102.46}, "sites": [["C", "2a", 0.0251, 0, 0.4093], ["C", "2a", 0.0479, 0.5078, 0.7718], ["C", "2a", 0.1304, 0.4375, 0.5012], ["C", "2a", 0.1366, 0.6254, 0.0921], ["C", "2a", 0.2201, 0.0458, 0.4882], ["C", "2a", 0.2188, 0.7338, 0.7679], ["C", "2a", 0.2485, 0.5952, 0.827], ["C", "2a", 0.2568, 0.6878, 0.2483], ["C", "2a", 0.4045, 0.7862, 0.1878], ["C", "2a", 0.3874, 0.3087, 0.1977], ["C", "2a", 0.4097, 0.8067, 0.8765], ["C", "2a", 0.4591, 0.7235, 0.0372], ["H", "2a", 0.0096, 0.6918, 0.0267], ["H", "2a", 0.089, 0.043, 0.1774], ["H", "2a", 0.071, 0.4478, 0.3711], ["H", "2a", 0.0545, 0.5348, 0.1082], ["H", "2a", 0.062, 0.7719, 0.7874], ["H", "2a", 0.0902, 0.4111, 0.822], ["H", "2a", 0.1471, 0.3344, 0.5289], ["H", "2a", 0.1447, 0.7313, 0.3167], ["H", "2a", 0.2191, 0.745, 0.6396], ["H", "2a", 0.2691, 0.039, 0.6191], ["H", "2a", 0.249, 0.356, 0.1164], ["H", "2a", 0.2968, 0.4786, 0.5349], ["H", "2a", 0.3142, 0.8755, 0.1526], ["H", "2a", 0.335, 0.0901, 0.4243], ["H", "2a", 0.3566, 0.6157, 0.325], ["H", "2a", 0.3351, 0.2111, 0.2193], ["H", "2a", 0.3902, 0.5527, 0.787], ["H", "2a", 0.3678, 0.1923, 0.9396], ["H", "2a", 0.4236, 0.3606, 0.3126], ["H", "2a", 0.4769, 0.9892, 0.9295], ["H", "2a", 0.4474, 0.3094, 0.7214], ["O", "2a", 0.3416, 0.9345, 0.8981], ["N", "2a", 0.3166, 0.6059, 0.0052]], "relaxed_in": "r²SCAN+rVV10", "starting_structure": "a measured one from the Crystallography Open Database"}, "values": {"electron_mass_mₑ": 2.9, "electron_masses_by_direction_mₑ": {"along b": 1.6, "at 2° from a": 2.6, "at 2° from the normal to the ab plane": 29}, "electron_density_of_states_mass_mₑ": 3.5, "effective_density_of_conduction_states_at_300_K_per_cm3": 1.7e+20, "conduction_bottom_at": "zone-boundary point k = (0.5, 0, 0)", "distance_to_the_next_conduction_band_eV": 0.18, "hole_mass_mₑ": 6.1, "hole_masses_by_direction_mₑ": {"along a": 2.7, "along b": 8.2, "normal to the ab plane": "over 50"}, "hole_density_of_states_mass_mₑ": 7.4, "effective_density_of_valence_states_at_300_K_per_cm3": 5.1e+20, "valence_top_at": "zone-boundary point k = (0, 0, 0.5)", "distance_to_the_next_valence_band_eV": 0.0}, "ground_state": {"method": "r²SCAN+rVV10", "program": "dft", "energy_above_hull_meV_per_atom": 119, "magnetic_order": "none"}, "notes_on_the_results": {"notes": ["Holes, whose edge lies at the zone-boundary point k = (0, 0, 0.5): 2.73 mₑ along a, 8.20 along b and 350 normal to the ab plane, with a harmonic mean of 6.12. Their density-of-states mass, with all bands and valleys, is 7.44 mₑ. At the edge's own wavevector, the next band lies 0.10 eV lower. Among the states within 0.1 eV of the edge, that vertical distance falls to zero.", "The remaining notes are on the crystal's structure and ground state.", "Its volume ends 7% smaller than in the measured structure from which it began. The calculation leaves out thermal and zero-point expansion."], "on_the_method": {"known_error": "We have no test on crystals of molecules or on bands as narrow as its holes', whose masses depend strongly on the functional, and whose real carriers often hop as small polarons."}}, "run_times": {"this_property": ["r²SCAN+rVV10 single point with band energies, 5 runs (70 atoms, 20 k-points): from 25 s (bands at 38 k-points) to 3.0 min (bands at 320 k-points) on 16 vCPUs (Intel Xeon), summing to 7.1 min.", "BoltzTraP2, band interpolation and Boltzmann transport (70 atoms, 4 bands, 471 irreducible k-points): 3 s on 4 vCPUs (AMD EPYC).", "Together these used 1.9 vCPU-hours."]}}